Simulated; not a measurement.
{"formula": "FrTiPo2", "space_group": "C2/c", "property": "electric field gradients and quadrupole couplings", "method": {"name": "r²SCAN+rVV10", "program": "dft", "known_error": "In our tests on 74 crystals, none a known magnet or with a U, 83 quadrupole couplings lay typically 10% from the measured ones, but small ones can be far off, and in four salts with nearly degenerate d orbitals Fe's Mössbauer splittings were mostly 1.6 to 3 times too large."}, "notes": ["The gradients are for atoms at rest. Vzz is the tensor's principal value of largest size. A coupling is the size of eQVzz/h, for the isotope's tabulated quadrupole moment Q (Stone, IAEA, INDC(NDS)-0833, 2021).", "Spin–orbit coupling is left out, which can move the gradients at and beside Po. In our tests it moved some heavy elements' by next to nothing, and Bi's in Bi₂Se₃ by over half.", "We haven't compared a gradient at Fr and Po with measurement, so the known error doesn't cover it.", "The gradients are those of the magnetic state, whose order, uneven filling of the orbitals or slight distortion can give a site a gradient or an asymmetry that the structure's symmetry forbids. Where it makes a site's atoms differ, the largest is given. An NQR line leaves out the hyperfine field of that order, which would split it.", "The remaining notes are on the crystal's structure and ground state.", "Nearly all the compounds of Fr and Po from which the hull is built are copies of like elements' compounds, so a missing competing phase is likelier than usual.", "Without a U, the gap in r²SCAN+rVV10 of a compound with moments on an open d shell can be several times too narrow.", "r²SCAN+rVV10 can choose the wrong magnetic order, or give one to a crystal that really has none."], "caution": "The crystal's structure or ground state is in some doubt; see the notes after the results.", "structure": {"cell": {"a": 8.324, "b": 13.922, "c": 6.618, "beta": 113.49}, "sites": [["Fr", "4e", 0, 0.143, 0.25], ["Ti", "4e", 0, 0.5011, 0.25], ["Po", "8f", 0.2029, 0.3872, 0.1033]], "relaxed_in": "r²SCAN+rVV10", "starting_structure": "a guess, made by putting other elements into another crystal's structure, with its cell estimated from like compounds, by learned potentials and a fit to DFT's volumes"}, "values": {"sites": {"Fr": {"Vzz_1e21_V_per_m2": 4.38, "asymmetry": 0.77}, "Ti": {"Vzz_1e21_V_per_m2": -2.94, "asymmetry": 0.02, "Vzz_axis": "along c", "isotope": "49Ti", "quadrupole_coupling_size_MHz": 17.5, "highest_NQR_line_MHz": 3.76}, "Po": {"Vzz_1e21_V_per_m2": 10.5, "asymmetry": 0.34}}}, "ground_state": {"method": "r²SCAN+rVV10", "program": "dft", "energy_above_hull_meV_per_atom": 0, "magnetic_order": "antiferromagnetic"}, "notes_on_the_results": {"notes": ["The remaining notes are on the crystal's structure and ground state.", "The ground state's band edges weren't searched for again with spin–orbit coupling, so its gap with that may be too wide."]}, "run_times": {"this_property": ["r²SCAN+rVV10 single point with electric field gradients (16 atoms, 64 k-points, spin-polarised): 3.2 min on 16 vCPUs (Intel Xeon)."]}}